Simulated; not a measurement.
{"formula": "VO2", "space_group": "Pmma", "property": "a calculation that gave no result", "of": {"calculation": "a swap", "settings": {"elements": "electronegative"}}, "method": {"name": "a swap, for the crystal as relaxed in r²SCAN+U (U = 1 eV on V)", "program": "dft"}, "notes": ["The remaining notes are on the crystal's structure and ground state.", "r²SCAN+U can choose the wrong magnetic order, or give one to a crystal that really has none.", "A U can give moments to a compound with one d electron that really has none, as it does the metal SrVO₃, and VO₂, whose ions really pair."], "structure": {"cell": {"a": 6.252, "b": 2.984, "c": 6.343}, "sites": [["V", "2e", 0.25, 0, 0.2239], ["V", "2f", 0.25, 0.5, 0.7271], ["O", "2e", 0.25, 0, 0.5419], ["O", "2e", 0.25, 0, 0.9459], ["O", "4j", 0.0479, 0.5, 0.2466]], "relaxed_in": "r²SCAN+U (U = 1 eV on V)", "starting_structure": "a calculated one from the Materials Project"}, "ground_state": {"method": "r²SCAN+U", "program": "dft", "energy_above_hull_meV_per_atom": 8, "magnetic_order": "ferromagnetic"}, "notes_on_the_results": {"notes": ["It was stopped before it finished.", "The remaining notes are on the crystal's structure and ground state.", "The crystal's relaxation began in space group P4_2/mnm with 6 atoms in the primitive cell, and didn't keep that symmetry.", "The crystal lies 8 meV per atom above another structure of this formula, one from our own calculations in space group P2_1/c."]}, "run_times": {"this_calculation": ["The learned potential PET-OMat, relaxations of a supercell with an antisite pair, 2 runs (96 atoms): 2.0 min (6 defect positions) and 2.8 min (8 defect positions) on 16 vCPUs.", "r²SCAN+U relaxation in a fixed cell, with its SCF unconverged, 8 runs (96 atoms, 16 k-points, spin-polarised): from 9.8 min to 79 min (10 steps) on 16 vCPUs (AMD EPYC), summing to 4.6 h.", "r²SCAN+U single point, 22 runs (spin-polarised): from 32 s (24 atoms, 252 k-points) to 18 min (96 atoms, 63 k-points) on 16 vCPUs, summing to 2.8 h.", "r²SCAN+U single point (24 atoms, 64 k-points, spin-polarised): 36 s on 4 vCPUs (AMD EPYC).", "r²SCAN+U single point (96 atoms, 63 k-points, spin-polarised): 26 min on 32 vCPUs (AMD EPYC).", "r²SCAN+U relaxation in a fixed cell, 7 runs (96 atoms, 16 k-points, spin-polarised): from 16 min (6 steps) to 2.2 h (20 steps) on 16 vCPUs (AMD EPYC), summing to 8.1 h.", "r²SCAN+U relaxation in a fixed cell (96 atoms, 16 k-points, spin-polarised, 20 steps): 2.7 h on 32 vCPUs (AMD EPYC).", "r²SCAN+U relaxation in a fixed cell, unfinished, 7 runs (96 atoms, 16 k-points, spin-polarised): 5.0 h each on 32 vCPUs (AMD EPYC), summing to 35 h.", "Together these used 1472 vCPU-hours."]}}